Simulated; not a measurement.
{"title": "Co-reactant's ligand exchange, on hydroxylated hexagonal La₂O₃(0001), with 10.0 OH per nm²: first AlMe₂Cl monomer binds at O–H and loses Me as CH₄; and in this step H₂O replaces the grafted group's Me with OH, releasing CH₄", "sort": "co-reactant's ligand exchange", "process": "Steps of this sort occur in a co-reactant's half-cycle of atomic layer deposition. These molecules and this surface are one of many combinations that were calculated for comparison, and need not be a working process.", "equation": "O–AlMeCl* + H₂O → O–AlCl(OH)* + CH₄", "notation": "A star marks what is bound to the surface. The atoms before a grafted atom count the surface's hydrogens that its ligands have taken, and it may be bonded to more. Me is methyl.", "surface": "hydroxylated hexagonal La₂O₃(0001), with 10.0 OH per nm², carrying the product of O–H* + AlMe₂Cl → O–AlMeCl* + CH₄. Its Al atom is bonded to one O and one OH of the face's own", "molecules": ["AlMe₂Cl, chlorodimethylaluminium (DMAC)", "H₂O, water", "CH₄, methane"], "series": [{"series": "on several surfaces: first AlMe₂Cl monomer binds at X–H and loses Me as CH₄; and in this step H₂O replaces the grafted group's Me with OH, releasing CH₄", "what_changes": "the surface", "here": "hydroxylated hexagonal La₂O₃(0001), with 10.0 OH per nm²"}, {"series": "on hydroxylated hexagonal La₂O₃(0001), with 10.0 OH per nm²: first a precursor of Al binds at O–H and loses Me as CH₄; and in this step H₂O replaces the grafted group's Me with OH, releasing CH₄", "what_changes": "the rest of the precursor", "here": "AlMe₂Cl monomer"}], "method": {"slab": "The slab was cut from the bulk crystal, with 2 layers of five planes, of which the lowest is held. Water was split on it, at places that were sought with the learned potential PET-MAD and ranked in r²SCAN+rVV10. Its top layer is an oxyhydroxide, with one OH in twelve buried. Its back is bare and relaxed. The cell has r²SCAN+rVV10's own lattice constants. The ending has many forms. This is the lowest that a search found in this cell, and an adsorbate may bring about a lower one. For this record DFT relaxed all but the 45 held atoms of the slab's 113 (AlLa₃₆CH₁₄O₆₀Cl), in a periodic cell of 11.79 by 11.79 Å at 120° (1.20 nm²) that is 27.5 Å high.", "dft": "Plane-wave PAW DFT in our DFT code, with a cutoff of 540 eV (around which the plane waves fade out), the Γ point alone, Gaussian smearing of 0.01 eV and a dipole correction. Each gas is one molecule in a box, at the same cutoff. Structures were converged on r²SCAN+rVV10's own forces, to 0.03 eV/Å unless a doubt says otherwise, by our optimiser, in which a learned potential only chooses the next point. Each energy is then a single point with a search for lower electronic states, magnetic ones included. The values in HSE06-D3(BJ), rev-vdW-DF2, RPBE and ωB97M-V are such single points on r²SCAN+rVV10's structures, and not those methods' own minima or saddles. RPBE has no dispersion term, so can put a state that dispersion binds, as it does a large adsorbed molecule, far too high.", "search": "Paths were searched with the potential PET-MAD (PET-MAD-S 1.6, learned from r²SCAN without spin), with D3(BJ) added. From 3 choices of reacting atoms it relaxed 214 poses with the bonds half made, tried to climb from 32 of them to saddles, and drove the bonds from 20 other starts, and found 39 paths, repeats included. The choices were of these sorts: at the grafted Al, with the molecule's hydrogen going straight to the Me; at the grafted Al, with the molecule's proton passed on by an OH bonded to three La; at the grafted Al, with the molecule's proton passed on by an OH bonded to one Al and two La. A second learned potential made 162 further searches for saddles and relaxed 200 poses of the adsorbed gas. 8 of the lowest paths were then tried in DFT. The record gives one that runs downhill from the gas if there is one, and otherwise the lowest, preferring those without side reactions. Each saddle has a negative curvature in DFT, and was followed down on both sides. A lower path, or another reaction altogether, may exist. Any barrier between the gas and the path's start wasn't searched for in DFT.", "zero_point_terms": "They are harmonic, from the vibrations of 14 atoms at and around the reacting bonds, with all the others held. Each is for r²SCAN+rVV10's own states, and needn't suit a method whose value is between others.", "warnings": "The optimiser's points go through the program's interface for dynamics, which can warn of a trajectory's energy whenever the search jumps to an unrelated structure. A real change of electronic state at a given structure shows against its single point, and is then listed as a doubt."}, "known_errors": ["This sort of step missed our check against measurements. Against 4 measured apparent activation energies, of silanes with silica's OH and of water with Al–CH₃, with zero-point terms added, r²SCAN+rVV10 was off by 0.27 eV on average (31% of their mean size), and too low in 2. On the same structures the error was 0.26 eV (30%) in HSE06-D3(BJ), 0.28 eV (33%) in rev-vdW-DF2, 0.48 eV (56%) in RPBE. Of 5 differences over 0.3 eV between those cases, r²SCAN+rVV10 had the right sign in 3, and was off by 0.45 eV (55%) on average. One reference was measured in supercritical CO₂, and one is our slope through two measured rates. No barrier of a metal precursor, or on a nitride, was checked. As a rough test of energies, one molecule's ligand exchanges in r²SCAN+rVV10 released this share of a whole cycle's measured heat, which includes the film's condensation: 72% for Al₂O₃.", "In 97 random steps of this kind, searched with one potential, a second search with twice the tries found a path more than 0.1 eV lower, or one with no barrier, in 16, where barriers averaged 0.9 eV. Three slower ones hadn't ended, and neither search can find a mechanism that wasn't among its routes.", "On our structures, mostly of non-metals, VASP's single points repeated 133 of r²SCAN+rVV10's barriers to 0.008 eV on average (1% of their mean size), and 159 reaction energies to 0.012 eV (1%). A finer k-mesh moved such values by under 0.01 eV on average (under 1%), and by 0.17 eV at most.", "Energies are electronic ones, extrapolated to no smearing, with no zero-point, thermal or entropy terms and no spin–orbit coupling. They hold for this slab and coverage, and the slab's size wasn't varied for this case."], "doubts": ["Some of these results are doubtful; see the notes after them."], "reacting_bonds": {"site_and_mechanism": "at the grafted Al, with the molecule's proton passed on by an OH bonded to one Al and two La", "bonds_to_form": ["Al108–O114", "H115–O93", "H96–C109"], "bonds_to_break": ["O114–H115", "O93–H96", "Al108–C109"]}, "outcome": "One saddle was found on the path.", "values": [{"quantity": "barrier, for a later part of the step", "definition": "The energy of the saddle less that of the adsorbed complex. The path itself starts 0.22 eV above the latter, and no barrier between those two was calculated.", "eV": {"r²SCAN+rVV10": 1.23, "HSE06-D3(BJ)": 1.31, "rev-vdW-DF2": 1.16, "RPBE": 1.03, "ωB97M-V": 1.35}, "agreement": "The slab's 4 methods with dispersion span 0.19 eV, or 15% of r²SCAN+rVV10's value.", "zero_point_term_to_add_eV": {"r²SCAN+rVV10": -0.1}}, {"quantity": "saddle's energy from the gas, for a later part of the step", "definition": "The energy of the saddle less that of the reactants apart. It's negative where the saddle lies below the gas's level.", "eV": {"r²SCAN+rVV10": 0.3, "HSE06-D3(BJ)": 0.45, "rev-vdW-DF2": 0.37, "RPBE": 0.75, "ωB97M-V": 0.51}, "agreement": "The slab's 4 methods with dispersion agree on the sign, and span 0.21 eV, or 70% of r²SCAN+rVV10's value. RPBE, without dispersion, has the same sign as r²SCAN+rVV10.", "zero_point_term_to_add_eV": {"r²SCAN+rVV10": -0.02}}, {"quantity": "reverse barrier, for a part of the step", "definition": "The energy of the saddle less that of the path's end.", "eV": {"r²SCAN+rVV10": 2.03, "HSE06-D3(BJ)": 2.05, "rev-vdW-DF2": 1.98, "RPBE": 2.14, "ωB97M-V": 2.16}, "agreement": "The slab's 4 methods with dispersion span 0.18 eV, or 9% of r²SCAN+rVV10's value.", "zero_point_term_to_add_eV": {"r²SCAN+rVV10": -0.1}}, {"quantity": "adsorption energy", "definition": "The energy of the adsorbed complex less that of the reactants apart. It's negative where the gas binds, before it reacts. Only places near the reacting sites were searched.", "eV": {"r²SCAN+rVV10": -0.92, "HSE06-D3(BJ)": -0.86, "rev-vdW-DF2": -0.79, "RPBE": -0.28, "ωB97M-V": -0.84}, "agreement": "The slab's 4 methods with dispersion agree on the sign, and span 0.13 eV, or 14% of r²SCAN+rVV10's value. RPBE, without dispersion, has the same sign as r²SCAN+rVV10.", "zero_point_term_to_add_eV": {"r²SCAN+rVV10": 0.08}}, {"quantity": "reaction energy", "definition": "The energy of the products apart less that of the reactants apart. It's negative where the step releases energy. The surface after was relaxed from this path's end, and may not be in its lowest form.", "eV": {"r²SCAN+rVV10": -1.55, "HSE06-D3(BJ)": -1.4, "rev-vdW-DF2": -1.48, "RPBE": -1.49, "ωB97M-V": -1.48}, "agreement": "The slab's 4 methods with dispersion agree on the sign, and span 0.15 eV, or 10% of r²SCAN+rVV10's value. RPBE, without dispersion, has the same sign as r²SCAN+rVV10.", "zero_point_term_to_add_eV": {"r²SCAN+rVV10": 0.05}}, {"quantity": "reaction energy to the lowest product found", "definition": "The same equation's energy, to the lowest product of a separate search over sites and conformers, which a learned potential proposed and DFT relaxed. No path to that product was calculated. This case's series take this value. Its route or site, before it relaxed: at the grafted Al, with the molecule's proton passed on by an OH bonded to one Al and two La. In it O93 is bonded to H115, Al108, La74 and La78; Al108 is bonded to O101, O114, O93 and Cl113; O114 is bonded to H116 and Al108; H115 is bonded to O93.", "eV": {"r²SCAN+rVV10": -1.61, "HSE06-D3(BJ)": -1.47, "rev-vdW-DF2": -1.53, "RPBE": -1.53, "ωB97M-V": -1.54}, "agreement": "The slab's 4 methods with dispersion agree on the sign, and span 0.14 eV, or 9% of r²SCAN+rVV10's value. RPBE, without dispersion, has the same sign as r²SCAN+rVV10."}, {"quantity": "reaction energy before anything leaves", "definition": "The energy of the path's end less that of the reactants apart.", "eV": {"r²SCAN+rVV10": -1.72, "HSE06-D3(BJ)": -1.59, "rev-vdW-DF2": -1.61, "RPBE": -1.38, "ωB97M-V": -1.65}, "agreement": "The slab's 4 methods with dispersion agree on the sign, and span 0.13 eV, or 8% of r²SCAN+rVV10's value. RPBE, without dispersion, has the same sign as r²SCAN+rVV10.", "zero_point_term_to_add_eV": {"r²SCAN+rVV10": 0.08}}, {"quantity": "desorption energy of what leaves", "definition": "The energy of the products apart less that of the path's end. It includes the surface's relaxation afterwards, and no barrier to it was searched for.", "eV": {"r²SCAN+rVV10": 0.17, "HSE06-D3(BJ)": 0.2, "rev-vdW-DF2": 0.13, "RPBE": -0.1, "ωB97M-V": 0.17}, "agreement": "The slab's 4 methods with dispersion agree on the sign, and span 0.07 eV, or 41% of r²SCAN+rVV10's value. RPBE, without dispersion, has the opposite sign to r²SCAN+rVV10.", "zero_point_term_to_add_eV": {"r²SCAN+rVV10": -0.04}}], "notes": ["No rate is given, since the barrier or the vibrations that were calculated don't support one."], "states": {"about": "All of these are r²SCAN+rVV10's, unless a key names another method. An atom's number is its place in the cell, and a bonded neighbour is any atom within about 1.3 times the sum of the covalent radii, which at a saddle can be a mere contact. Energies count from the surface before the step, with any arriving gas far away. An imaginary wavenumber is from DFT's curvature along a direction that the optimiser's model gave, so its size is a lower limit. Stiff vibrations are the harmonic ones above 1300 cm⁻¹, of the atoms around the reacting bonds alone. A slab's gap and edges are those of the whole thin slab at its k-points, surface states and underside included, so they aren't the material's own. Where a molecule has no bound empty level, its LUMO is a state of its box. The dipole is the whole cell's, and is positive where its positive end is on top.", "in_order": [{"state": "the surface before the step", "is": "a minimum", "lengths_Å": {"H96–C109": 3.71, "O93–H96": 0.96, "Al108–C109": 1.96}, "stiff_vibrations_per_cm": [1450, 1455, 2995, 3059, 3073, 3814], "bonded_neighbours_Å": {"O93": "H96 0.96, Al108 1.82, La74 2.61, La78 2.77", "H96": "O93 0.96", "Al108": "O101 1.73, O93 1.82, C109 1.96, Cl113 2.24", "C109": "H112 1.09, H110 1.10, H111 1.10, Al108 1.96"}, "bader_charges_e": {"O93": -1.42, "H96": 0.58, "Al108": 2.49, "C109": -0.72}, "gap_eV": {"r²SCAN+rVV10": 4.01, "HSE06-D3(BJ)": 4.72}, "band_edges_from_the_vacuum_eV": {"r²SCAN+rVV10": {"highest_filled": -5.46, "lowest_empty": -1.45}, "HSE06-D3(BJ)": {"highest_filled": -6.09, "lowest_empty": -1.37}}, "dipole_e_Å": 0.11}, {"state": "the arriving gas", "is": "a molecule of H₂O", "lengths_Å": {"O114–H115": 0.96}, "stiff_vibrations_per_cm": [1642, 3811, 3913], "bonded_neighbours_Å": {"O114": "H115 0.96, H116 0.96", "H115": "O114 0.96"}, "bader_charges_e": {"O114": -1.13, "H115": 0.57}, "homo_lumo_gap_eV": {"r²SCAN+rVV10": 7.22, "HSE06-D3(BJ)": 7.97}}, {"state": "the adsorbed complex", "is": "a minimum off the path, the lowest that was found with the gas whole, which may lie at another site", "energy_eV": -0.92, "lengths_Å": {"O114–H115": 1.04, "O114–La75": 2.73, "H115–O101": 1.51}, "bonded_neighbours_Å": {"La75": "O82 2.31, O69 2.43, O70 2.46, O89 2.47, O87 2.58, O91 2.70, O114 2.73", "O101": "Al108 1.74, La80 2.48, La78 2.56", "O114": "H116 0.96, H115 1.04, La75 2.73", "H115": "O114 1.04"}, "bader_charges_e": {"La75": 2.15, "O101": -1.54, "O114": -1.26, "H115": 0.63, "sum over the atoms from the gas": -0.06}, "gap_eV": {"r²SCAN+rVV10": 4.04, "HSE06-D3(BJ)": 4.74}, "dipole_e_Å": 0.13, "other_bonds_since_the_reactants": "La75–O114 formed"}, {"state": "the path's start", "is": "a minimum", "energy_eV": -0.7, "lengths_Å": {"Al108–O114": 1.77, "H115–O93": 0.98, "H96–C109": 3.95, "O114–H115": 3.14, "O93–H96": 1.01, "Al108–C109": 1.98}, "other_bonds_since_the_reactants": "La75–Cl113 formed, and O93–Al108 parted"}, {"state": "the saddle", "is": "a saddle", "energy_eV": 0.3, "lengths_Å": {"Al108–O114": 1.75, "H115–O93": 0.96, "H96–C109": 1.31, "O114–H115": 3.25, "O93–H96": 1.35, "Al108–C109": 2.14}, "angles_deg": {"H115–O114–Al108": 78, "C109–Al108–O114": 107, "O114–H115–O93": 74, "H96–O93–H115": 108, "O93–H96–C109": 172, "Al108–C109–H96": 66}, "imaginary_wavenumber_per_cm": 853, "bonded_neighbours_Å": {"O93": "H115 0.96, La74 2.58, La78 2.66", "H96": "C109 1.31, Al108 2.00", "Al108": "O101 1.69, O114 1.75, H96 2.00, C109 2.14, Cl113 2.18", "C109": "H110 1.09, H111 1.09, H112 1.09, H96 1.31, Al108 2.14", "O114": "H116 0.96, Al108 1.75", "H115": "O93 0.96"}, "bader_charges_e": {"O93": -1.25, "H96": 0.4, "Al108": 2.52, "C109": -0.59, "O114": -1.43, "H115": 0.55}, "gap_eV": {"r²SCAN+rVV10": 3.74, "HSE06-D3(BJ)": 4.38}, "dipole_e_Å": 0.49, "other_bonds_since_the_reactants": "O93–Al108 parted"}, {"state": "the path's end", "is": "a minimum", "energy_eV": -1.72, "lengths_Å": {"Al108–O114": 1.75, "H115–O93": 0.96, "H96–C109": 1.09, "O114–H115": 2.86, "O93–H96": 2.7, "Al108–C109": 4.42}, "bonded_neighbours_Å": {"O93": "H115 0.96, Al108 1.81, La74 2.63, La78 2.78", "H96": "C109 1.09", "Al108": "O101 1.72, O114 1.75, O93 1.81, Cl113 2.16", "C109": "H112 1.09, H96 1.09, H111 1.09, H110 1.09", "O114": "H116 0.96, Al108 1.75", "H115": "O93 0.96"}, "bader_charges_e": {"O93": -1.42, "H96": 0.0, "Al108": 2.54, "C109": 0.0, "O114": -1.44, "H115": 0.58}, "gap_eV": {"r²SCAN+rVV10": 3.94, "HSE06-D3(BJ)": 4.62}, "dipole_e_Å": 0.26}, {"state": "the surface after the step", "is": "a minimum", "lengths_Å": {"Al108–O114": 1.75, "H115–O93": 0.96, "O114–H115": 2.87}, "stiff_vibrations_per_cm": [3806, 3905], "bonded_neighbours_Å": {"O93": "H115 0.96, Al108 1.80, La74 2.62, La78 2.78", "Al108": "O101 1.72, O114 1.75, O93 1.80, Cl113 2.16", "O114": "H116 0.96, Al108 1.75", "H115": "O93 0.96"}, "bader_charges_e": {"O93": -1.42, "Al108": 2.55, "O114": -1.44, "H115": 0.58}, "gap_eV": {"r²SCAN+rVV10": 3.95, "HSE06-D3(BJ)": 4.64}, "band_edges_from_the_vacuum_eV": {"r²SCAN+rVV10": {"highest_filled": -5.28, "lowest_empty": -1.33}, "HSE06-D3(BJ)": {"highest_filled": -5.91, "lowest_empty": -1.27}}, "dipole_e_Å": 0.22}, {"state": "the leaving gas", "is": "a molecule of CH₄", "lengths_Å": {"H96–C109": 1.09}, "bonded_neighbours_Å": {"H96": "C109 1.09", "C109": "H110 1.09, H112 1.09, H111 1.09, H96 1.09"}, "bader_charges_e": {"H96": -0.01, "C109": 0.02}, "homo_lumo_gap_eV": {"r²SCAN+rVV10": 9.74, "HSE06-D3(BJ)": 10.18}}]}, "structures": {"about": "Positions in Å of the reacting groups and the atoms that hold them, with the vacuum along +z. The slab is periodic in its plane, so two bonded atoms may be printed a cell apart. The minima and saddles are r²SCAN+rVV10's.", "the path's start": "La74 1.97 7.98 15.83; La78 -0.02 11.01 15.75; O93 1.40 9.67 17.76; H96 0.89 9.93 18.58; O101 -1.54 9.98 17.27; Al108 -1.75 9.97 18.98; C109 -2.53 8.34 19.78; H110 -2.10 7.41 19.38; H111 -3.61 8.28 19.65; H112 -2.35 8.32 20.86; Cl113 -3.21 11.62 19.38; O114 -0.18 10.42 19.64; H115 2.35 9.87 17.86; H116 -0.01 10.40 20.59", "the saddle": "La74 1.97 8.00 15.90; La78 0.00 11.01 15.69; O93 1.17 9.68 17.68; H96 0.48 9.31 18.78; O101 -1.61 10.01 17.28; Al108 -1.25 10.33 18.90; C109 -0.05 8.85 19.90; H110 0.88 8.28 20.00; H111 -0.86 8.11 19.89; H112 -0.12 9.44 20.81; Cl113 -3.04 10.17 20.12; O114 -0.48 11.88 19.17; H115 1.98 10.12 17.97; H116 -0.64 12.33 20.00", "the path's end": "La74 1.97 7.98 15.94; La78 -0.01 11.01 15.58; O93 1.08 9.67 17.75; H96 2.34 8.10 19.55; O101 -1.55 9.97 17.26; Al108 -0.48 10.00 18.60; C109 2.65 7.39 20.31; H110 3.74 7.37 20.39; H111 2.27 6.40 20.06; H112 2.23 7.70 21.27; Cl113 -0.90 8.56 20.16; O114 -0.27 11.64 19.19; H115 1.87 10.14 18.04; H116 -0.35 11.84 20.13"}, "notes_on_the_results": {"doubts": ["At the path's start O114–H115 parted already. No saddle was located for that, and one may lie higher.", "In the adsorbed complex, from which the barrier counts, the gas is bonded to La75 and not to the reacting site. It binds there by 0.92 eV in r²SCAN+rVV10, so much of that value may be its release, and not the reaction's own barrier."]}, "run_times": ["search for the lowest product with the learned potential PET-MAD and D3(BJ), 2 runs (116 to 118 atoms): 319 to 409 s each on 16 vCPUs (AMD EPYC).", "first guesses at the step's saddles with the learned potential PET-MAD and D3(BJ), 2 runs (116 to 118 atoms): 279 to 442 s each on 16 vCPUs (AMD EPYC, Intel Xeon).", "relaxations with a learned potential, and not DFT, 3 runs (111 to 116 atoms): 38 to 44 s each on one shared H100.", "checks of the proposed structures with the learned potential PET-MAD and D3(BJ), 3 runs (116 to 118 atoms): 45 to 157 s each on 8 vCPUs (AMD EPYC, Intel Xeon).", "r²SCAN+rVV10 relaxation in our DFT code, with the learned potential PET-MAD choosing the steps, 13 runs (108 to 116 atoms): 55 to 99 s each on 16 vCPUs (AMD EPYC, Intel Xeon).", "r²SCAN+rVV10 single point in our DFT code, with a search for lower electronic states, 16 runs (108 to 116 atoms): 62 to 243 s each on 16 vCPUs (AMD EPYC, AMD EPYC 9755, Intel Xeon, Intel Xeon 6975P-C).", "r²SCAN+rVV10 relaxation of a molecule in our DFT code, with the learned potential PET-MAD choosing the steps, 4 runs (3 to 10 atoms): 12 to 20 s each on 8 vCPUs (AMD EPYC).", "r²SCAN+rVV10 single point of a molecule in our DFT code, with a search for lower electronic states, 4 runs (3 to 10 atoms): 15 to 28 s each on 8 vCPUs (AMD EPYC, AMD EPYC 9755).", "search for the step's paths with the learned potential PET-MAD and D3(BJ) (116 atoms): 4,291 s on 16 vCPUs (AMD EPYC).", "searches for saddles and their ends with a learned potential, and not DFT, 3 runs (116 atoms): 58 to 626 s each on one shared H100.", "turning groups about their bonds, with no energies: 2 s on 4 vCPUs (AMD EPYC).", "r²SCAN+rVV10 search for saddles and their ends in our DFT code, with the learned potential PET-MAD choosing the steps (116 atoms): 2,250 s on 16 vCPUs (Intel Xeon).", "rev-vdW-DF2 single point in our DFT code, with a search for lower electronic states, 2 runs (111 to 113 atoms): 65 to 69 s each on 16 vCPUs (AMD EPYC).", "RPBE single point in our DFT code, with a search for lower electronic states, 2 runs (111 to 113 atoms): 69 to 258 s each on 16 vCPUs (AMD EPYC 9755, Intel Xeon).", "HSE06-D3(BJ) single point in our DFT code, with a search for lower electronic states (111 atoms): 407 s on 16 vCPUs (Intel Xeon).", "ωB97M-V single point in our DFT code, with a search for lower electronic states, 2 runs (111 to 113 atoms): 856 to 1,210 s each on 16 vCPUs (AMD EPYC).", "rev-vdW-DF2 single point of a molecule in our DFT code, with a search for lower electronic states, 2 runs (3 to 5 atoms): 11 to 28 s each on 8 vCPUs (AMD EPYC, Intel Xeon).", "RPBE single point of a molecule in our DFT code, with a search for lower electronic states, 2 runs (3 to 5 atoms): 6 to 20 s each on 8 vCPUs (AMD EPYC, Intel Xeon).", "HSE06-D3(BJ) single point of a molecule in our DFT code, with a search for lower electronic states, 2 runs (3 to 5 atoms): 12 to 33 s each on 8 vCPUs (AMD EPYC, Intel Xeon).", "ωB97M-V single point of a molecule in our DFT code, with a search for lower electronic states, 2 runs (3 to 5 atoms): 34 to 92 s each on 8 vCPUs (AMD EPYC, Intel Xeon).", "HSE06-D3(BJ) single point in our DFT code, with a search for lower electronic states (113 atoms): 18 s on one H100.", "rev-vdW-DF2 single points on 4 structures in our DFT code, with a search for lower electronic states (116 atoms): 400 s on 16 vCPUs (Intel Xeon).", "RPBE single points on 4 structures in our DFT code, with a search for lower electronic states (116 atoms): 307 s on 16 vCPUs (Intel Xeon).", "HSE06-D3(BJ) single points on 4 structures in our DFT code, with a search for lower electronic states (116 atoms): 729 s on 16 vCPUs (AMD EPYC).", "ωB97M-V single points on 4 structures in our DFT code, with a search for lower electronic states (116 atoms): 3,789 s on 16 vCPUs (AMD EPYC).", "r²SCAN+rVV10 force constants by finite differences in our DFT code, 5 runs (111 to 116 atoms): 838 to 1,445 s each on 16 vCPUs (Intel Xeon, Intel Xeon 6975P-C).", "r²SCAN+rVV10 force constants by finite differences in our DFT code, 2 runs (3 to 5 atoms): 35 to 210 s each on 8 vCPUs (AMD EPYC, Intel Xeon)."]}